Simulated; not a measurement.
{"formula": "Cu3V2O8", "space_group": "P-1", "property": "electronic permittivity and Born charges", "method": {"name": "HSE06 perturbation theory, with the ions held, on the structure from r²SCAN, in its magnetic order", "program": "dft", "known_error": "In our tests of HSE06 on 15 magnetic insulators, beside four in which it gave no value or didn't finish, the electronic permittivity was typically 6% from the measured one, and no crystal's mean error was much over 10%, except in two compounds of Eu, whose values were 20 and 51% too high."}, "notes": ["The indices and the reflectance, at normal incidence, hold well below the gap and above the vibrations, and the polarisability is by Clausius and Mossotti's relation. A single permittivity is a mean over directions, and the single index and the reflectance follow from the mean electronic permittivity. The principal indices are listed lowest first, and the birefringence is their spread.", "Tensors have x along a and y in the plane of a and b, and a Born tensor is that of the atom at its site's listed position, with a row for each direction of the field. An element's sites are numbered in the structure's order.", "The structure's stability wasn't tested in HSE06.", "The remaining notes are on the crystal's structure and ground state.", "r²SCAN can choose the wrong magnetic order, or give one to a crystal that really has none."], "caution": "Some of these results are doubtful; see the notes after them.", "values": {"electronic_permittivity": 4.37, "refractive_index": 2.09, "principal_refractive_indices": [1.963, 2.078, 2.22], "birefringence": 0.257, "reflectance_below_the_gap": 0.124, "electronic_polarisability_Å3_per_formula_unit": 19.6, "electronic_permittivity_tensor": [[4.59, -0.39, 0.3], [-0.39, 4.33, 0.07], [0.3, 0.07, 4.18]], "born_charges_e": [{"site": "Cu1", "mean": 2.03, "tensor": [[3.04, -0.43, 0.9], [0.07, 1.89, -0.24], [0.14, -0.67, 1.17]]}, {"site": "Cu2", "mean": 2.41, "tensor": [[2.12, -0.17, -0.04], [-0.73, 2.48, 0.34], [0.44, 0.36, 2.64]]}, {"site": "V", "mean": 4.28, "tensor": [[4.45, -0.39, 0.09], [-0.15, 4.25, -0.04], [0.17, 0.17, 4.14]]}, {"site": "O1", "mean": -1.83, "tensor": [[-1.71, 1.27, -0.47], [1.1, -2.56, 0.92], [-0.41, 0.77, -1.23]]}, {"site": "O2", "mean": -1.91, "tensor": [[-1.85, -0.29, 0.84], [-0.19, -1.17, -0.09], [0.86, 0.2, -2.7]]}, {"site": "O3", "mean": -1.9, "tensor": [[-3.59, -0.09, -0.65], [-0.03, -1.09, 0.18], [-0.67, 0.25, -1.03]]}, {"site": "O4", "mean": -2.07, "tensor": [[-0.95, -0.11, -0.22], [-0.03, -2.86, -1.17], [-0.45, -1.42, -2.4]]}]}, "structure": {"cell": {"a": 5.078, "b": 5.416, "c": 6.501, "alpha": 69.47, "beta": 87.89, "gamma": 68.83}, "sites": [["Cu", "1a", 0, 0, 0], ["Cu", "2i", 0.2638, 0.1873, 0.3289], ["V", "2i", 0.3667, 0.3421, 0.7853], ["O", "2i", 0.1373, 0.6696, 0.6519], ["O", "2i", 0.2282, 0.1975, 0.0325], ["O", "2i", 0.3105, 0.6444, 0.167], ["O", "2i", 0.3796, 0.1396, 0.6221]], "relaxed_in": "r²SCAN", "starting_structure": "a measured one from the Crystallography Open Database"}, "ground_state": {"method": "r²SCAN", "program": "dft", "energy_above_hull_meV_per_atom": 7, "magnetic_order": "antiferromagnetic"}, "notes_on_the_results": {"notes": ["Where the gap without exact exchange is narrow or closed, as it is here, HSE06's electronic permittivity can be far off.", "The remaining notes are on the crystal's structure and ground state.", "Another structure of this formula, a measured one (COD 9015127) in space group P2_1/c, lies 5 meV per atom below the crystal.", "Without a U, the gap in r²SCAN of a compound with moments on an open d shell can be several times too narrow."]}, "run_times": {"this_property": ["HSE06 single point (26 atoms, 32 k-points, spin-polarised): 8.7 min on 16 vCPUs (AMD EPYC).", "HSE06 DFPT permittivity and Born charges with their ground state (26 atoms, 32 k-points, spin-polarised): 37 min on 32 vCPUs (AMD EPYC).", "Together these used 22 vCPU-hours."]}}